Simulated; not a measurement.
{"defect": "Si in place of Ga", "place": "0.3 Å into the amorphous InGaZnO₄ from interface 2, amorphous InGaZnO₄ over amorphous Al₂O₃", "stack": "amorphous Al₂O₃ on amorphous InGaZnO₄", "series": ["an impurity on one Ga site of amorphous InGaZnO₄ (at atom Ga9) in a stack of amorphous Al₂O₃ on amorphous InGaZnO₄, by its element"], "model": "The clean cell has 270 atoms and is 11.0 × 11.0 Å in the plane. It repeats 14 Å of amorphous InGaZnO₄ and 11 Å of amorphous Al₂O₃, with no vacuum. The periodic stack has 14 Å of amorphous InGaZnO₄ and 11 Å of amorphous Al₂O₃, with two abrupt interfaces and no hydrogen. Both glasses were melted and quenched together, with walls to keep their cations from mixing, on the learned potential NEP89, and then annealed on the learned potential PET-MAD, while a restraint kept the layers from polarising along the normal. This one was chosen from 8 that r²SCAN relaxed, by their energies, gaps, built-in fields and odd coordinations. r²SCAN aged it by keeping whichever of 630 local disturbances lowered it, and relaxed its atoms and its period at a fixed area. The disorder of so small a cell leaves a built-in field of about 0.4 V/nm in the amorphous InGaZnO₄, in r²SCAN. It is one model of many possible local structures.", "method": "Plane-wave PAW DFT in our DFT code, with waves that fade out about a cutoff of 510 eV and end at 561, the one k-point (¼, ¼, ¼) and 0.01 eV of Gaussian smearing. The meta-GGA r²SCAN and the screened hybrid HSE06 each relaxed all the atoms, at a fixed lattice. The learned potential PET-MAD, which knows no charge, relaxed 48 starts near this site and proposed 23 forms. Rough neutral single points, and then the relaxed states' orbitals, suggested which charges could be stable with the Fermi level between about -0.1 and 4.2 eV on HSE06's scale below. No charge past ±4 was tried, nor past ±2 in a cell that differs from the clean one only by an O atom or an added H. r²SCAN relaxed the likeliest forms, and some that were built by rule, with the charge +3, +2, +1 or 0. In each charge that it held, it also relaxed any new form among the lowest two that another learned potential found from those forms and 32 or more distortions. That search had two rounds, whose starts and forms are counted together, repeats included. The second had more and other distortions, and handed up to twice as many forms to r²SCAN. In the end, in the model of the images, one Gaussian and its dipole were replaced, unless that gave a lower energy, by three Gaussian charges of either sign, at the defect's centre and 4 Å above and below it, which add up to its own and are fitted to the far atoms' potential. The forms were then ranked again. HSE06 relaxed the lowest of them and further starts, with the charge +3, +2, +1 or 0. Each charge's lowest state was then solved again, in every functional, with a free spin and a search for lower electronic states. A charge counts only if it stays at the defect. Its periodic images are removed by this study's own solution of Komsa and Pasquarello's model, with a Gaussian charge and a fitted dipole between layers of calculated permittivity, lined up at the far atoms. As a check, HSE06 relaxed each state again in a cell of twice the area, without that search. A layer's band edges are calculated apart, in the same functional on a k-mesh, and lined up by the potential at its inner atoms. They are the bulk material's, and lack a thin layer's confinement, though a monolayer's are those of the lone sheet. A crystal's have r²SCAN's shift from spin–orbit coupling, which nothing else has, and a glass's lie in the tails of its bands. No energy has vibrations or temperature.", "known_errors": "Against 10 measured levels of dangling bonds at Si and SiC under SiO₂, HSE06 was 0.58 eV off on average (28% of the gap). That failed our check, as it did no better between like cases than predicting no change. On Si its +1/0 levels were on average 0.31 eV too low (28%), and its 0/−1 levels 0.13 eV too high (12%). On SiC those of a C adatom over a second-layer C, which may not be the measured centre, were 2.01 eV too high (62%). Against 46 measured levels of main-group defects in bulk crystals, placed in the middle of such stacks' channels, HSE06 gave a value for 43, and was 0.13 eV off on average (7% of the gap). That missed our marks, but beat predicting no change between like cases. Against 24 measured levels of transition metals placed likewise, HSE06 was 0.18 eV off on average (13% of the gap). That passed our check. Against 9 measured levels in insulators, which are less surely assigned, HSE06 gave a value for 7, and was 0.54 eV off on average (8% of the insulator's calculated gap), mostly too low. That missed our marks, but beat predicting no change between like cases. Against 36 measured valence offsets at insulators, HSE06 was 0.73 eV off on average (36% of their size), mostly too low. That missed our marks, but beat predicting no change between like cases. HSE06's isotropic hyperfine couplings were a median of 22% from 9 measured ones. That missed our marks, but beat predicting no change between like cases. This stack's HSE06 barrier for holes from amorphous InGaZnO₄ into amorphous Al₂O₃, as a mean over its interfaces, is 1.21 eV (127%) under one laboratory's measurement, and has the opposite sign, so which side's band edge is the higher is probably wrong here. A 4×4 k-mesh moved r²SCAN's formation energies of seven defects by up to 0.03 eV (about 1%) in a stack on Si that is 12 Å wide, and a Si vacancy's by 0.18 eV (about 5%) in one of 11 Å. The search for forms had one round unless the method says two, and it can miss a lower one, above all in a glass. After one round, a harder search put some charge over 0.1 eV lower in r²SCAN in 18 of 70 random defects, by 0.55 eV on average (19% of those formation energies) and up to 1.3. After two, a third round did so in 8 of 50 others, by 0.47 eV on average (23% of those formation energies) and up to 1.0. A state with fewer than two unpaired electrons had our DFT code's light search for lower electronic states, and its standard one lowered none of 180 such states. In 139 defects, VASP's r²SCAN levels on the same structures differed by 0.02 eV on average (0.8% of the first layer's HSE06 gap).", "notes": ["In HSE06's charge +3 the stack's own anions have bonded to each other (O93–O128), which takes two holes. A level that makes such a bond may be the stack's own, and the search reaches it beside only some defects.", "A level within about 1 eV of an edge of amorphous InGaZnO₄ may be that of a carrier which the glass traps by itself, beside the defect.", "In HSE06 the valence band of amorphous Al₂O₃ reaches into the gap of amorphous InGaZnO₄, to 0.13 eV, so a level or a Fermi level under that lies in that band."], "conventions": "Edges, levels and orbitals count from each functional's own valence edge of amorphous InGaZnO₄, where that layer comes nearest to the defect. A formation energy has the Fermi level there, and exchanges atoms with Si and α-Ga. A solid element has its r²SCAN structure, a dense k-mesh, and no spin unless it's Cr, Mn, Fe, Co or Ni. A hybrid's energy for a metal is a doubtful zero, as the program often warned there of an unstable state, and its search lowered Co and Ni by 0.1 to 0.3 eV an atom. Atoms keep their numbers in the clean stack. The near atoms' places count from the defect's centre, with z across the layers. Each is at its periodic image nearest that, so a bond may cross the cell's edge. An IAO charge is an atom's charge in our DFT code's intrinsic atomic orbitals. A distortion includes any shift of whole layers against each other, which so small a cell can exaggerate.", "the_site_in_the_clean_stack_in_HSE06": {"atoms": [{"atom": "Ga9", "bonds_angstrom": ["O 1.860", "O 1.880", "O 2.010", "O 2.024", "O 2.110"], "iao_charge": 1.07}]}, "band_edges_eV": {"HSE06": {"amorphous InGaZnO₄": {"valence": 0.0, "conduction": 2.62}, "amorphous Al₂O₃": {"valence": 0.13, "conduction": 5.57}}, "HISS": {"amorphous InGaZnO₄": {"valence": 0.0, "conduction": 3.55}, "amorphous Al₂O₃": {"valence": 0.06, "conduction": 6.57}}, "TASK": {"amorphous InGaZnO₄": {"valence": 0.0, "conduction": 2.47}, "amorphous Al₂O₃": {"valence": 0.02, "conduction": 6.14}}, "r²SCAN": {"amorphous InGaZnO₄": {"valence": 0.0, "conduction": 1.51}, "amorphous Al₂O₃": {"valence": 0.1, "conduction": 4.47}}}, "lowest held charges as the Fermi level rises through the gap of amorphous InGaZnO₄": {"HSE06": ["+3", "+1"], "HISS": ["+3", "+1"], "TASK": ["+1"], "r²SCAN": ["+1"]}, "charge_transition_levels": [{"charges": "+3/+2", "eV": {"HSE06": 1.13, "HISS": 1.73, "TASK": -0.17, "r²SCAN": -0.02}, "against amorphous InGaZnO₄": {"in the gap": ["HSE06", "HISS"], "under the valence edge": ["TASK", "r²SCAN"]}, "in_HSE06": {"both_charges_can_be_the_lowest": false, "mass_weighted_distortion_angstrom_root_u": 17.5, "note": "The two charges differ in their bonds, so the distortion and any relaxation energy include that rebonding, which may have a barrier.", "from the edges of amorphous InGaZnO₄, eV": {"over_valence": 1.13, "under_conduction": 1.5}, "from the edges of amorphous Al₂O₃, eV": {"over_valence": 1.0, "under_conduction": 4.44}, "eV in a cell of twice the area": 1.07}}, {"charges": "+3/+1", "eV": {"HSE06": 0.91, "HISS": 1.38, "TASK": -0.23, "r²SCAN": -0.06}, "against amorphous InGaZnO₄": {"in the gap": ["HSE06", "HISS"], "under the valence edge": ["TASK", "r²SCAN"]}, "in_HSE06": {"both_charges_can_be_the_lowest": true, "mass_weighted_distortion_angstrom_root_u": 20.6, "note": "The two charges differ in their bonds, so the distortion and any relaxation energy include that rebonding, which may have a barrier.", "from the edges of amorphous InGaZnO₄, eV": {"over_valence": 0.91, "under_conduction": 1.71}, "from the edges of amorphous Al₂O₃, eV": {"over_valence": 0.78, "under_conduction": 4.65}, "eV in a cell of twice the area": 0.87}}, {"charges": "+2/+1", "eV": {"HSE06": 0.7, "HISS": 1.03, "TASK": -0.3, "r²SCAN": -0.1}, "against amorphous InGaZnO₄": {"in the gap": ["HSE06", "HISS"], "under the valence edge": ["TASK", "r²SCAN"]}, "in_HSE06": {"both_charges_can_be_the_lowest": false, "mass_weighted_distortion_angstrom_root_u": 16.2, "note": "The two charges differ in their bonds, so the distortion and any relaxation energy include that rebonding, which may have a barrier.", "note_on_the_distortion": "Its largest move is In37's, about 7 Å from the defect, and may be a rearrangement of the stack's own. The atoms within 5 Å of the defect give 7.8 Å√u.", "from the edges of amorphous InGaZnO₄, eV": {"over_valence": 0.7, "under_conduction": 1.92}, "from the edges of amorphous Al₂O₃, eV": {"over_valence": 0.57, "under_conduction": 4.87}, "at the fixed atoms of charge +2": {"vertical_level_eV": 2.81, "relaxation_energy_eV": 2.11}, "eV in a cell of twice the area": 0.66}}], "U = E(q+1) + E(q−1) − 2E(q), in eV, by q": {"+2": {"HSE06": -0.43, "HISS": -0.69, "TASK": -0.12, "r²SCAN": -0.08}}, "charge_states": [{"charge": "+3", "formation_energy_eV": {"HSE06": -6.58, "HISS": -8.28, "r²SCAN": -3.7}, "in_HSE06": {"net_spin_moment_mu_B": 0, "atoms": [{"atom": "Si271", "bonds_angstrom": {"O252": 1.602, "O97": 1.639, "O92": 1.649, "O128": 1.661}, "bond_angles_degrees": [105.4, 106.7, 106.9, 111.3, 112.2, 114.4], "iao_charge": 1.77}, {"atom": "Ga17", "bonds_angstrom": {"O64": 1.794, "O243": 1.832, "O95": 1.836, "O238": 1.981}, "bond_angles_degrees": [89.1, 94.1, 113.9, 114.4, 116.6, 122.4], "iao_charge": 1.06, "iao_charge_in_the_clean_stack": 1.06}, {"atom": "O131", "bonds_angstrom": {"Ga19": 1.807, "Zn45": 1.815, "In22": 2.134}, "bond_angles_degrees": [107.5, 116.5, 133.7], "iao_charge": -0.97, "iao_charge_in_the_clean_stack": -0.95}, {"atom": "In39", "bonds_angstrom": {"O218": 2.056, "O102": 2.058, "O70": 2.096, "O117": 2.266, "O261": 2.276}, "iao_charge": 1.25, "iao_charge_in_the_clean_stack": 1.25}, {"atom": "O72", "bonds_angstrom": {"Ga1": 1.836, "Ga2": 1.88, "In21": 2.372}, "bond_angles_degrees": [111.9, 116.4, 117.3], "iao_charge": -0.8, "iao_charge_in_the_clean_stack": -0.8}, {"atom": "Zn45", "bonds_angstrom": {"O131": 1.815, "O247": 1.834, "O100": 2.038}, "bond_angles_degrees": [98.0, 113.1, 147.1], "iao_charge": 1.48, "iao_charge_in_the_clean_stack": 1.49}, {"atom": "O128", "bonds_angstrom": {"O93": 1.44, "Si271": 1.661}, "bond_angles_degrees": [112.6], "iao_charge": -0.52, "iao_charge_in_the_clean_stack": -1.12}, {"atom": "Zn46", "bonds_angstrom": {"O114": 1.874, "O65": 1.878, "O136": 2.062}, "bond_angles_degrees": [93.3, 125.8, 140.9], "iao_charge": 1.51, "iao_charge_in_the_clean_stack": 1.54}], "new_bonds_angstrom": {"In21–O72": 2.37, "In39–O117": 2.27, "Zn51–O116": 2.17, "Zn51–O232": 2.23, "O73–Al181": 2.05, "O92–Si271": 1.65, "O93–O128": 1.44, "O97–Si271": 1.64, "O128–Si271": 1.66, "Al162–O239": 1.99, "Al165–O269": 2.11, "Al170–O222": 1.77, "Al187–O249": 1.8, "O252–Si271": 1.6}, "broken_bonds_angstrom": {"Ga17–O131": 3.06, "In39–O72": 3.13, "Zn45–O128": 2.75, "Zn46–O92": 3.23, "Zn50–O243": 2.67, "Zn51–O128": 3.23, "Zn51–O252": 2.54, "O97–Al187": 3.26, "Al162–O269": 2.79, "Al165–O222": 2.76, "Al170–O252": 2.96}, "largest_move_of_a_host_atom_angstrom": {"within 5 Å": 1.14, "beyond": 0.56}, "included_correction_for_periodic_images_eV": 0.9, "near_atoms_angstrom": {"O128": [0.34, -0.47, 1.04], "Si271": [0.58, -1.15, -0.46], "O93": [0.6, 0.94, 1.05], "O97": [0.71, -0.07, -1.68], "O89": [-2.1, 0.29, -0.92], "O92": [-0.64, -2.19, -0.87], "O252": [1.98, -1.92, -0.37], "Ga5": [-2.72, 1.04, 0.76], "O96": [-2.77, -1.12, 0.92], "Al170": [2.44, 0.51, -2.0], "Al160": [-1.8, 1.39, -2.25], "Al143": [-2.77, -1.47, -0.85], "Zn48": [-0.02, 1.57, 2.88], "O194": [-0.69, 2.71, -1.75], "In26": [2.63, 1.85, 0.99], "Zn45": [0.43, -1.49, 3.59], "Ga19": [-2.49, -2.29, 2.22], "Zn51": [3.23, -1.69, 1.84], "O131": [-0.91, -2.58, 3.05], "O247": [0.94, 0.21, 4.05], "O136": [-3.23, -3.4, -0.65], "O114": [-0.93, 5.0, -0.19], "Zn46": [-2.13, -4.72, 0.48], "O65": [-2.84, -4.1, 2.1], "O238": [-3.68, -1.72, 3.59], "O100": [1.69, -2.92, 4.3], "O243": [-2.08, -0.23, 5.12], "In22": [-1.0, -4.5, 3.96], "Ga17": [-2.8, -1.89, 5.36], "O64": [-1.8, -3.35, 5.62], "In21": [0.31, 3.95, 6.41], "O95": [-4.39, -1.9, 6.29], "O261": [-0.02, -3.82, 8.07], "O72": [1.7, 4.64, 8.2], "Ga1": [3.42, 4.98, 7.64], "O218": [2.49, -3.2, 9.09], "Ga2": [1.53, 3.72, 9.83], "O70": [-0.51, -2.52, 10.34], "In39": [0.93, -4.02, 10.13], "O102": [1.26, 5.15, 11.02], "O117": [1.59, -3.21, 12.14]}}, "change of HSE06's formation energy in a cell of twice the area, eV": 0.05, "higher_forms_without_the_electronic_search": {"r²SCAN": [{"eV_higher": 0.18, "net_spin_moment_mu_B": 0, "new_bonds_angstrom": {"In39–O117": 2.23, "O89–Si271": 1.65, "O92–Si271": 1.65, "O93–O128": 1.49, "O97–Si271": 1.61, "O128–Si271": 1.66, "Al146–O213": 2.2, "Al162–O239": 2.23, "Al165–O269": 2.0, "Al187–O249": 1.84}, "broken_bonds_angstrom": {"Ga17–O131": 3.09, "In22–O65": 3.09, "In25–O117": 2.52, "In37–O100": 2.58, "In39–O72": 3.15, "Zn45–O128": 2.69, "Zn46–O92": 3.18, "Zn50–O243": 2.58, "Zn51–O128": 2.99, "O89–Al143": 2.53, "O97–Al187": 3.04, "Al159–O249": 2.36, "Al162–O269": 2.82}}, {"eV_higher": 0.42, "net_spin_moment_mu_B": 0, "new_bonds_angstrom": {"In39–O117": 2.23, "Zn51–O116": 2.24, "O89–Si271": 1.66, "O92–O128": 1.48, "O93–Si271": 1.6, "O97–Si271": 1.61, "O128–Si271": 1.68, "Al146–O213": 2.2, "Al162–O239": 2.16, "Al165–O269": 2.01, "Al187–O249": 1.85}, "broken_bonds_angstrom": {"Ga17–O131": 3.02, "In22–O65": 3.0, "In25–O117": 2.53, "In39–O72": 3.14, "Zn45–O128": 3.49, "Zn46–O92": 2.8, "Zn50–O243": 2.61, "Zn51–O128": 3.59, "O89–Al143": 2.59, "O97–Al187": 3.09, "Al159–O249": 2.33, "Al162–O269": 2.85}}]}}, {"charge": "+2", "formation_energy_eV": {"HSE06": -5.46, "HISS": -6.56, "r²SCAN": -3.72}, "in_HSE06": {"net_spin_moment_mu_B": 1, "atoms": [{"atom": "Si271", "bonds_angstrom": {"O97": 1.651, "O128": 1.694, "O89": 1.733, "O92": 1.777, "O93": 1.789}, "iao_charge": 1.74}, {"atom": "O93", "bonds_angstrom": {"Si271": 1.789, "Zn48": 2.15, "In26": 2.335}, "bond_angles_degrees": [91.7, 130.8, 132.3], "iao_charge": -0.74, "iao_charge_in_the_clean_stack": -0.95}, {"atom": "O128", "bonds_angstrom": {"Si271": 1.694, "Zn51": 2.072, "Zn45": 2.157}, "bond_angles_degrees": [87.0, 122.4, 145.9], "iao_charge": -0.87, "iao_charge_in_the_clean_stack": -1.12}, {"atom": "Ga17", "bonds_angstrom": {"O64": 1.803, "O243": 1.847, "O95": 1.853, "O238": 1.972}, "bond_angles_degrees": [89.9, 92.9, 107.9, 110.8, 125.1, 125.3], "iao_charge": 1.07, "iao_charge_in_the_clean_stack": 1.06}, {"atom": "O131", "bonds_angstrom": {"Ga19": 1.811, "Zn45": 1.867, "In22": 2.108}, "bond_angles_degrees": [112.7, 120.2, 125.5], "iao_charge": -0.96, "iao_charge_in_the_clean_stack": -0.95}, {"atom": "In22", "bonds_angstrom": {"O231": 2.056, "O203": 2.073, "O131": 2.108, "O64": 2.143, "O77": 2.235}, "iao_charge": 1.24, "iao_charge_in_the_clean_stack": 1.23}, {"atom": "O65", "bonds_angstrom": {"Ga19": 1.833, "Zn46": 1.859, "In35": 2.242}, "bond_angles_degrees": [107.5, 118.9, 130.0], "iao_charge": -1.0, "iao_charge_in_the_clean_stack": -0.95}, {"atom": "In37", "bonds_angstrom": {"O203": 2.073, "O261": 2.091, "O242": 2.123, "O68": 2.2, "O218": 2.392}, "iao_charge": 1.2, "iao_charge_in_the_clean_stack": 1.18}], "new_bonds_angstrom": {"In37–O218": 2.39, "In39–O117": 2.22, "O89–Si271": 1.73, "O92–Si271": 1.78, "O93–Si271": 1.79, "O97–Si271": 1.65, "O128–Si271": 1.69, "Al146–O213": 2.23, "Al165–O269": 2.03, "Al187–O249": 1.89}, "broken_bonds_angstrom": {"Ga17–O131": 2.73, "In22–O65": 3.2, "In37–O100": 3.1, "In39–O72": 3.25, "Zn46–O92": 3.18, "O97–Al187": 2.84, "Al162–O269": 2.64}, "largest_move_of_a_host_atom_angstrom": {"within 5 Å": 0.77, "beyond": 0.76}, "hirshfeld_spins": {"O93": 0.51, "O128": 0.45}, "hyperfine_couplings_MHz": [{"atom": "O93", "isotope": "O-17", "isotropic": -58.2, "principal_values": [-237.4, 30.7, 32.3]}, {"atom": "O128", "isotope": "O-17", "isotropic": -55.0, "principal_values": [-218.6, 26.4, 27.3]}, {"atom": "Si271", "isotope": "Si-29", "isotropic": 38.9, "principal_values": [37.7, 38.8, 40.1]}, {"atom": "O92", "isotope": "O-17", "isotropic": -1.8, "principal_values": [-5.5, -0.1, 0.3]}], "localised_orbitals": [{"eV": 2.29, "spin": "down", "filling": 0.0, "share_on_the_near_atoms": 0.93, "largest_shares": {"O93": 0.47, "O128": 0.42}}], "included_correction_for_periodic_images_eV": 0.42, "near_atoms_angstrom": {"Si271": [-0.22, -0.47, -0.28], "O93": [0.4, 0.88, 0.72], "O128": [0.47, -1.18, 1.09], "O97": [0.79, -0.29, -1.58], "O89": [-1.65, 0.39, -0.76], "O92": [-0.89, -2.0, -0.87], "O96": [-2.71, -1.05, 0.86], "Al170": [2.59, -0.38, -1.57], "Ga5": [-2.8, 1.02, 0.86], "Zn48": [-0.1, 1.55, 2.7], "Zn51": [2.51, -1.45, 1.3], "Al160": [-1.77, 1.46, -2.24], "In26": [2.53, 1.82, 0.86], "Al143": [-2.78, -1.67, -0.9], "O194": [-0.78, 2.85, -1.74], "O252": [2.96, -1.78, -0.61], "Zn45": [0.33, -1.44, 3.23], "Ga19": [-2.69, -2.2, 2.24], "O131": [-1.21, -2.5, 3.23], "Zn46": [-2.03, -4.59, 0.59], "O65": [-3.16, -3.94, 1.92], "O77": [0.32, -4.93, 2.34], "O238": [-3.84, -1.65, 3.61], "O243": [-2.27, -0.16, 5.22], "In22": [-0.89, -4.38, 4.13], "Ga17": [-2.88, -1.9, 5.31], "O64": [-1.87, -3.33, 5.72], "O231": [-2.37, 5.19, 4.03], "O242": [1.2, -1.79, 6.83], "O203": [0.42, -5.09, 5.57], "In35": [-4.24, -5.41, 3.23], "O95": [-4.45, -2.0, 6.29], "In37": [1.44, -3.89, 6.93], "O68": [3.47, -4.61, 6.5], "O261": [-0.16, -3.88, 8.28], "O218": [2.37, -3.27, 9.04]}}, "change of HSE06's formation energy in a cell of twice the area, eV": 0.0, "higher_forms_without_the_electronic_search": {"r²SCAN": [{"eV_higher": 0.38, "net_spin_moment_mu_B": 1, "new_bonds_angstrom": {"In37–O218": 2.35, "In39–O117": 2.21, "Zn51–O116": 2.23, "O89–Si271": 1.67, "O93–Si271": 1.62, "O97–Si271": 1.63, "O128–Si271": 1.64, "Al146–O213": 2.2, "Al165–O269": 2.01, "Al187–O249": 1.89}, "broken_bonds_angstrom": {"Ga17–O131": 2.59, "In22–O65": 3.14, "In37–O100": 3.17, "In39–O72": 3.23, "Zn51–O128": 3.11, "O89–Al143": 2.51, "O97–Al187": 2.97, "Al162–O269": 2.71}}]}}, {"charge": "+1", "formation_energy_eV": {"HSE06": -4.76, "HISS": -5.52, "r²SCAN": -3.82}, "in_HSE06": {"net_spin_moment_mu_B": 0, "atoms": [{"atom": "Si271", "bonds_angstrom": {"O93": 1.63, "O128": 1.632, "O97": 1.642, "O89": 1.698}, "bond_angles_degrees": [99.1, 100.4, 103.6, 111.1, 113.3, 129.5], "iao_charge": 1.72}, {"atom": "O89", "bonds_angstrom": {"Si271": 1.698, "Al160": 1.875, "Ga5": 2.027}, "bond_angles_degrees": [111.3, 112.8, 123.7], "iao_charge": -0.82, "iao_charge_in_the_clean_stack": -0.79}, {"atom": "Al143", "bonds_angstrom": {"O136": 1.852, "O96": 1.858, "O92": 1.883, "O118": 1.898, "O86": 1.926}, "iao_charge": 1.25, "iao_charge_in_the_clean_stack": 1.23}, {"atom": "O97", "bonds_angstrom": {"Si271": 1.642, "Al170": 1.812, "Al165": 2.071}, "bond_angles_degrees": [91.7, 122.1, 144.1], "iao_charge": -0.88, "iao_charge_in_the_clean_stack": -0.84}, {"atom": "Al187", "bonds_angstrom": {"O92": 1.75, "O99": 1.784, "O251": 1.8, "O249": 1.914}, "bond_angles_degrees": [90.6, 96.0, 113.1, 113.9, 118.2, 118.6], "iao_charge": 1.32, "iao_charge_in_the_clean_stack": 1.32}, {"atom": "Al162", "bonds_angstrom": {"O222": 1.767, "O207": 1.805, "O123": 1.839, "O212": 1.845}, "bond_angles_degrees": [83.5, 85.1, 109.5, 111.0, 123.4, 143.1], "iao_charge": 1.35, "iao_charge_in_the_clean_stack": 1.33}, {"atom": "O269", "bonds_angstrom": {"Al170": 1.722, "Al144": 1.76, "Al165": 1.998}, "bond_angles_degrees": [97.0, 130.0, 132.9], "iao_charge": -0.9, "iao_charge_in_the_clean_stack": -0.91}], "new_bonds_angstrom": {"O89–Si271": 1.7, "O93–Si271": 1.63, "O97–Si271": 1.64, "O128–Si271": 1.63, "Al146–O213": 2.22, "Al165–O269": 2.0, "Al187–O249": 1.91}, "broken_bonds_angstrom": {"O89–Al143": 2.62, "O97–Al187": 3.01, "Al162–O269": 2.66}, "largest_move_of_a_host_atom_angstrom": {"within 5 Å": 0.64, "beyond": 0.34}, "included_correction_for_periodic_images_eV": 0.08, "near_atoms_angstrom": {"Si271": [0.0, 0.0, 0.0], "O93": [0.51, 1.35, 0.77], "O128": [0.39, -1.13, 1.11], "O97": [0.77, -0.27, -1.42], "O89": [-1.53, 0.44, -0.6], "O92": [-1.1, -2.57, -0.74], "Al170": [2.58, -0.36, -1.54], "Zn51": [2.41, -1.36, 1.27], "Ga5": [-2.81, 1.01, 0.85], "O96": [-2.81, -1.08, 0.82], "Al160": [-1.78, 1.44, -2.17], "Zn48": [-0.03, 1.7, 2.75], "In26": [2.58, 1.91, 0.9], "Zn45": [0.33, -1.31, 3.14], "O194": [-0.83, 2.88, -1.73], "Al143": [-2.82, -1.82, -0.88], "O252": [2.97, -1.76, -0.59], "Al165": [0.59, -0.14, -3.48], "O222": [1.41, 1.77, -2.94], "Al187": [-0.11, -3.07, -2.1], "O251": [-0.21, -1.97, -3.52], "O269": [2.5, -0.66, -3.23], "O86": [-2.91, -1.92, -2.8], "O99": [1.44, -3.88, -1.77], "O118": [-4.38, -0.8, -1.25], "O136": [-3.42, -3.57, -0.74], "O212": [1.27, 0.5, -5.02], "Al162": [2.46, 1.75, -4.36], "O249": [-1.42, -4.23, -2.87], "Al144": [3.66, -1.3, -4.39], "O123": [4.22, 2.0, -3.88], "O207": [2.62, 3.42, -5.03]}}, "change of HSE06's formation energy in a cell of twice the area, eV": -0.04, "higher_forms_without_the_electronic_search": {"HSE06": [{"eV_higher": 0.18, "net_spin_moment_mu_B": 0, "new_bonds_angstrom": {"In37–O218": 2.39, "In39–O117": 2.23, "O89–Si271": 1.8, "O92–Si271": 1.89, "O93–Si271": 1.74, "O97–Si271": 1.68, "O128–Si271": 1.68, "Al165–O269": 2.04, "Al187–O249": 1.92}, "broken_bonds_angstrom": {"In22–O65": 3.17, "In37–O100": 3.13, "In39–O72": 3.25, "Zn46–O92": 3.06, "O97–Al187": 2.74, "Al162–O269": 2.57}}], "r²SCAN": [{"eV_higher": 0.19, "net_spin_moment_mu_B": 0, "new_bonds_angstrom": {"In37–O218": 2.39, "In39–O117": 2.23, "O89–Si271": 1.8, "O92–Si271": 1.89, "O93–Si271": 1.75, "O97–Si271": 1.68, "O128–Si271": 1.69, "Al165–O269": 2.04, "Al187–O249": 1.92}, "broken_bonds_angstrom": {"In22–O65": 3.11, "In37–O100": 3.05, "In39–O72": 3.23, "Zn46–O92": 3.03, "O97–Al187": 2.75, "Al162–O269": 2.59}}, {"eV_higher": 0.27, "net_spin_moment_mu_B": 0, "new_bonds_angstrom": {"O89–Si271": 1.8, "O92–Si271": 1.91, "O93–Si271": 1.74, "O97–Si271": 1.68, "O128–Si271": 1.69, "Al146–O213": 2.22, "Al165–O269": 2.03, "Al187–O249": 1.92}, "broken_bonds_angstrom": {"Zn46–O92": 2.96, "O97–Al187": 2.76, "Al162–O269": 2.61}}, {"eV_higher": 0.34, "net_spin_moment_mu_B": 0, "new_bonds_angstrom": {"Ga5–O93": 2.03, "In26–O87": 2.49, "O73–Al181": 2.06, "O86–Al185": 2.19, "O92–Si271": 1.72, "O93–Si271": 1.64, "O97–Si271": 1.65, "O128–Si271": 1.63, "Al146–O213": 2.19, "Al165–O269": 1.99, "Al187–O249": 1.88}, "broken_bonds_angstrom": {"Ga17–O131": 2.68, "In26–O93": 3.62, "Zn46–O92": 3.17, "O97–Al187": 2.92, "Al162–O269": 2.68}}, {"eV_higher": 0.37, "net_spin_moment_mu_B": 0, "new_bonds_angstrom": {"Ga5–O93": 1.98, "In26–O87": 2.49, "O89–Si271": 1.9, "O92–Si271": 1.81, "O93–Si271": 1.71, "O97–Si271": 1.68, "O128–Si271": 1.7, "Al146–O213": 2.2, "Al165–O269": 1.99, "Al187–O249": 1.9}, "broken_bonds_angstrom": {"Ga5–O89": 2.34, "Ga17–O131": 2.58, "In26–O93": 3.51, "Zn46–O92": 2.92, "O97–Al187": 2.96, "Al162–O269": 2.68}}, {"eV_higher": 0.43, "net_spin_moment_mu_B": 0, "new_bonds_angstrom": {"Zn48–O67": 2.04, "O89–Si271": 1.68, "O93–Al170": 1.96, "O93–Si271": 1.63, "O97–Si271": 1.7, "O128–Si271": 1.63, "Al170–O222": 2.09, "Al187–O249": 2.18}, "broken_bonds_angstrom": {"Zn48–O93": 3.62, "O89–Al143": 2.68, "Al165–O222": 2.68}}, {"eV_higher": 0.73, "net_spin_moment_mu_B": 0, "new_bonds_angstrom": {"Ga15–O128": 1.9, "In37–O218": 2.48, "In39–O117": 2.24, "Zn46–O77": 2.03, "Zn46–O231": 2.24, "Zn49–O88": 2.07, "Zn55–O65": 2.27, "O89–Si271": 1.67, "O92–Si271": 1.68, "O93–Si271": 1.61, "O97–Si271": 1.63, "Al146–O213": 2.19, "Al165–O269": 2.06, "Al187–O249": 1.88}, "broken_bonds_angstrom": {"In22–O65": 3.4, "In26–O93": 2.81, "In39–O72": 3.21, "Zn46–O92": 4.02, "Zn46–O136": 3.42, "Zn51–O88": 2.33, "O97–Al187": 2.92, "Al159–O249": 2.3, "Al162–O269": 2.69}}]}}], "charges_tried_and_not_held": {"HSE06": {"0": "an electron lay in the stack's own empty states, wholly or in part"}, "r²SCAN": {"0": "an electron lay in the stack's own empty states, wholly or in part"}}, "agreement_of_the_functionals": {"formation_energies_of_one_sign": "3 of 3"}, "run_times": ["r²SCAN relaxation in our DFT code, 11 runs (270 atoms): 71 to 1,564 s each on 16 vCPUs (AMD EPYC, AMD EPYC 9755, Intel Xeon, Intel Xeon 6975P-C).", "search of the defect's forms with the learned potential PET-MAD, 2 runs (270 atoms): 380 to 564 s each on 16 vCPUs (AMD EPYC).", "r²SCAN single point with a search for lower states in our DFT code (270 atoms): 135 s on 16 vCPUs (AMD EPYC).", "r²SCAN rough single points on the proposed forms in our DFT code, 6 runs (270 atoms): 104 to 184 s each on 16 vCPUs (AMD EPYC, AMD EPYC 9755, Intel Xeon).", "relaxations with a learned potential, and not DFT, 6 runs (270 atoms): 7 to 21 s each on one shared H100.", "r²SCAN relaxation in our DFT code, 12 runs (270 atoms): 12 to 30 s each on one H100.", "r²SCAN single point with a search for lower states in our DFT code, 4 runs (270 atoms): 12 to 15 s each on one H100.", "HSE06 relaxation in our DFT code (270 atoms): 19 s on one H200.", "HSE06 single point with a search for lower states in our DFT code (270 atoms): 35 s on one H200.", "HSE06 relaxation in our DFT code, 8 runs (270 to 540 atoms): 16 to 87 s each on one H100.", "HSE06 single point with a search for lower states in our DFT code, 4 runs (270 atoms): 37 to 44 s each on one H100.", "HISS single point with a search for lower states in our DFT code, 4 runs (270 atoms): 54 to 63 s each on one H100.", "TASK single point with a search for lower states in our DFT code, 3 runs (270 atoms): 14 to 16 s each on one H100.", "TASK single point with a search for lower states in our DFT code (270 atoms): 129 s on 16 vCPUs (AMD EPYC).", "HSE06 relaxation in our DFT code (540 atoms): 555 s on 60 vCPUs (Intel Xeon)."]}